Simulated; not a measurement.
{"formula": "MgTi2O2(PO4)2", "space_group": "Fdd2", "property": "refractive index and optical absorption", "method": {"name": "r²SCAN by independent particles, moved to HSE06's gap, without excitons, local fields, phonons or spin–orbit coupling", "program": "dft", "known_error": "In our tests on 54 crystals with direct gaps over 1.2 eV, it missed the refractive index measured below the gap by 3% on average, while Abbe numbers were about a quarter too high, and absorption near the edge was often only half the measured."}, "notes": ["The onsets share the error of HSE06's gap. In our tests on 35 oxides of early transition metals to which it gave over 4 eV, HSE06's gap was always wider than the measured one, mostly an edge of absorption, by 1.0 eV on average.", "Coordinates of k are in the reciprocal axes of the conventional cell.", "The remaining notes are on the crystal's structure and ground state.", "In a wide-gap oxide of Ti, V, Nb, Ta, Mo or W, the gap in r²SCAN is typically 0 to 15% below the measured edge of absorption, by our tests."], "caution": "The crystal's structure or ground state is in some doubt; see the notes after the results.", "values": {"refractive_index_at_long_wavelengths": 1.86, "electronic_permittivity": 3.47, "refractive_index_at_589_nm": 1.91, "refractive_index_at_589_nm_by_polarisation": {"along a": 1.96, "along b": 1.82, "along c": 1.94}, "birefringence_at_long_wavelengths": 0.128, "birefringence_at_589_nm": 0.148, "abbe_number": 27, "onset_of_direct_absorption_at_1_per_μm_eV": 4.75, "onset_above_band_gap_eV": 0.07, "onset_of_direct_absorption_at_10_per_μm_eV": 4.89, "direct_absorption_at_589_nm_per_μm": 0, "efficiency_of_an_ideal_solar_cell_0.5_μm_thick_by_direct_absorption_percent": 0.0}, "structure": {"cell": {"a": 10.992, "b": 17.492, "c": 7.373}, "sites": [["Mg", "8a", 0, 0, 0], ["Ti", "16b", 0.1217, 0.1588, 0.5878], ["P", "16b", 0.0113, 0.188, 0.0008], ["O", "16b", 0.0105, 0.1019, 0.4744], ["O", "16b", 0.0191, 0.3863, 0.6044], ["O", "16b", 0.0278, 0.166, 0.8011], ["O", "16b", 0.1052, 0.2583, 0.4963], ["O", "16b", 0.1151, 0.2325, 0.0789]], "relaxed_in": "r²SCAN", "starting_structure": "a calculated one from the Alexandria database"}, "ground_state": {"method": "r²SCAN", "program": "dft", "energy_above_hull_meV_per_atom": 91, "magnetic_order": "none"}, "notes_on_the_results": {"notes": ["Every transition is moved up by 1.24 eV, which makes the least direct gap 4.68 eV, as in HSE06. That is also its band gap.", "The transition across r²SCAN's least direct gap, at the zone-boundary point k = (0.5, 0.5, 0.5), is weak: its Kane energy 2|p|²/m is 0.03 eV, as a mean over polarisations (0.00 along a, 0.07 along b and 0.00 along c). The first transition at that point whose mean Kane energy is 1 eV or more lies 0.30 eV higher.", "Some polarisation reaches 1 per μm at 4.68 eV, and at 4.77 eV all of them do, a spread of 0.08 eV. By axis, it is first reached at 4.77 eV along a, 4.68 eV along b and 4.76 eV along c.", "Up to 12 eV, the mean ε₂, smoothed by 0.1 eV, has peaks of 3.4 at 5.1 eV, 3.2 at 5.8 eV, 3.8 at 6.6 eV and 3.2 at 9.2 eV.", "The remaining notes are on the crystal's structure and ground state.", "The crystal lies 91 meV per atom above another structure of this formula, one from the Materials Project in space group P2_1/c."]}, "run_times": {"this_property": ["HSE06 single point with band energies (30 atoms, 3×3×3 k-mesh, bands at 4 k-points): 44 s on 16 vCPUs (AMD EPYC).", "r²SCAN single point with independent-particle optics (30 atoms, 48 k-points, 24-point k-mesh for the optics, 205 bands, k·p interpolation between the k-points): 2.0 min on 4 vCPUs (AMD EPYC).", "r²SCAN single point with independent-particle optics (30 atoms, 48 k-points, 1 k-point for the optics, 65 empty bands): 48 s on 4 vCPUs (AMD EPYC).", "Together these used 23 vCPU-minutes."]}}